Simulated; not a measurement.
{"material": "amorphous Sb₃₉Ge₂₈Se₃₃", "family": "infrared chalcogenide glasses", "design": {"base": "Sb", "second": "Ge", "second_percent": 28, "third": "Se", "third_percent": 33, "fourth": null, "fourth_percent": 0}, "nominal_atomic_percent": {"Ge": 28.0, "Sb": 39.0, "Se": 33.0}, "method": "One cell of this glass, which learned potentials quenched from the melt and DFT then relaxed. One cell's values scatter about the glass's. The melts were cooled under a load, which was chosen to bring six trial glasses near their measured densities. So fast a quench leaves more disorder than a real glass has, and the composition may really crystallise or unmix. The cells were relaxed in r²SCAN+rVV10 at one k-point, without spin, first by VASP and then more tightly by our DFT code, which moved this cell's atoms by up to 0.47 Å. The density, the neighbours, the spectrum and HSE06's levels are our DFT code's, of the cells as it left them. The moduli, the formation energy and any dielectric constant are VASP's, of the cells as VASP had left them. A cell counts as relaxed if no force is over 0.15 eV/Å. A learned potential proposes how the ions follow a strain or a field, and directions in which it slides are pinned. That can leave one cell's modulus a fifth too high. The moduli are Voigt's averages, an upper bound. Neighbours are counted within 0.4 Å of the sum of their covalent radii but not across four-membered rings, and their means are over the atoms. The mean bond length averages each kind of bond's median. The formation energy is from the elements' crystals and molecules, whose runs had their own cutoff and k-meshes, with no correction. The electrons' responses are plain r²SCAN's. The spectrum is our DFT code's, of independent electrons on a 2×2×2 mesh, with the empty bands raised by HSE06's shift. Tauc's line is fitted where α is 100,000 to 400,000 per cm. The index is at 1550 nm, from that spectrum alone. The index leaves out the defects' absorption, below the Tauc gap or under 0.25 eV in r²SCAN. A nearly gapless cell's index can be a fifth from the others'. In plain r²SCAN this cell's gap is 0.55 eV at Γ, but 0.24 eV on the spectrum's mesh, so a gap at Γ overstates its band gap.", "check_against_measurements": {"summary": "Against measurements on chalcogenide films and glasses, this method's mean error, and its root-mean-square error in a change, were: density 3% low and 4% (32 cases, and 1 with no value); Young's modulus 14% low and 20% (32 cases); index 7% high and 11% (18 cases); dielectric constant κ 4% high and 24% (8 cases, and 2 with no value); Tauc gap 22% low and 29% (27 cases). Over amorphous materials of all sorts, they were 1% high and 2% for 50 bond lengths, and 1% high and 13% for 53 coordination numbers. Between like materials the Tauc gap did no better than predicting no change. There were too few cases to judge dielectric constant κ. No formation energy or thermal conductivity was compared. The check didn't have our DFT code's relaxation, spectra and levels, so the errors with those are untested.", "properties": {"density": {"bar": "met", "least_change_taken_as_resolved": "10%"}, "Young's modulus": {"bar": "missed, with an error in a change of 20%, against a bar of 13% and 44% for predicting no change", "least_change_taken_as_resolved": "22%"}, "refractive index": {"bar": "missed, with an error in a change of 11%, against a bar of 3.5% and 22% for predicting no change", "least_change_taken_as_resolved": "13%"}, "mean bond length": {"bar": "missed, with an error in a change of 2.7% among films, against a bar of 2% and 22% for predicting no change", "least_change_taken_as_resolved": "4%"}, "mean coordination number": {"bar": "missed, with an error in a change of 13% (15% among films), against a bar of 10% and 69% for predicting no change", "least_change_taken_as_resolved": "17%"}}, "failed": {"Tauc gap, between like materials": "an error in a change of 29%, against a bar of 9% and 24% for predicting no change"}}, "atoms_in_the_cell": {"Ge": 29, "Sb": 40, "Se": 34}, "density_g_per_cm3": 5.451, "youngs_modulus_gpa": null, "mean_coordination": 3.029, "mean_bond_length_angstrom": 2.641, "formation_energy_ev_per_atom": -0.021, "refractive_index": null, "tauc_gap_ev": 0.522, "bulk_modulus_gpa": null, "shear_modulus_gpa": null, "hse06_gap_between_levels_at_gamma_ev": 0.791, "failures": ["It gave no response to a field. As VASP had left it, its gap in r²SCAN is under 0.25 eV on the spectrum's finer mesh, which is too narrow for a finite field, and its response is left out."], "structure_from_the_learned_potential": {"cubic_cell_side_angstrom": 14.373, "positions_angstrom": {"Ge": [[2.356, 5.391, 2.317], [12.215, 8.912, 9.229], [10.825, 7.336, 1.151], [1.497, 12.408, 5.189], [9.967, 0.442, 5.805], [11.138, 12.655, 0.844], [2.908, 10.298, 5.438], [2.275, 10.115, 9.634], [5.924, 9.201, 8.533], [2.425, 1.813, 12.694], [8.947, 10.586, 3.777], [0.198, 0.275, 2.815], [7.528, 14.345, 5.798], [10.613, 0.621, 14.231], [6.683, 9.563, 0.819], [3.607, 6.064, 4.396], [13.846, 0.008, 11.124], [5.593, 3.347, 5.705], [0.242, 1.256, 6.93], [9.363, 12.683, 11.216], [4.814, 2.834, 0.852], [13.953, 8.514, 0.31], [3.223, 7.997, 10.73], [1.837, 0.427, 10.731], [2.073, 7.901, 5.263], [8.114, 1.257, 10.19], [10.075, 5.941, 8.899], [6.864, 10.716, 5.146], [8.751, 3.367, 1.935]], "Sb": [[13.734, 13.125, 13.462], [2.265, 1.877, 8.548], [13.269, 12.232, 9.659], [6.586, 7.731, 13.219], [9.897, 9.072, 7.404], [12.799, 3.049, 7.73], [11.62, 13.093, 4.494], [8.649, 9.048, 11.609], [13.753, 13.189, 6.686], [0.142, 9.756, 7.998], [10.551, 12.238, 8.796], [9.557, 4.618, 12.748], [11.088, 3.701, 3.264], [2.994, 12.334, 11.174], [10.783, 7.259, 12.55], [1.932, 11.75, 13.802], [0.427, 1.128, 0.217], [4.084, 14.18, 7.583], [1.617, 6.289, 12.195], [6.678, 12.126, 14.338], [0.221, 4.04, 9.848], [12.567, 2.385, 11.113], [3.41, 4.085, 11.611], [12.388, 2.709, 14.049], [12.338, 6.416, 10.182], [14.102, 5.43, 2.782], [14.018, 8.01, 4.109], [3.429, 14.272, 4.786], [7.318, 4.717, 10.885], [13.187, 6.79, 6.705], [3.195, 6.925, 0.303], [1.359, 1.972, 4.609], [12.182, 10.289, 11.625], [6.261, 6.397, 3.901], [9.343, 11.323, 13.528], [4.659, 0.638, 13.631], [6.275, 3.528, 3.038], [4.739, 11.317, 3.638], [5.786, 11.306, 11.633], [6.309, 1.577, 7.558]], "Se": [[8.661, 8.893, 2.085], [3.222, 13.555, 0.905], [9.257, 12.719, 2.721], [1.595, 8.821, 1.466], [4.384, 9.148, 12.63], [10.698, 6.258, 3.47], [3.389, 4.28, 6.017], [7.209, 13.269, 10.297], [10.257, 6.56, 6.585], [4.784, 7.067, 9.236], [12.182, 0.659, 2.821], [2.632, 3.056, 1.803], [7.066, 5.168, 6.041], [6.601, 2.322, 11.705], [4.875, 9.028, 2.315], [1.477, 7.373, 7.561], [8.237, 7.381, 9.435], [13.344, 6.177, 0.304], [0.476, 12.245, 2.989], [0.086, 9.279, 12.435], [12.133, 9.516, 1.353], [6.694, 8.586, 6.184], [9.968, 2.842, 5.526], [13.806, 4.483, 5.78], [3.827, 10.591, 7.748], [8.34, 5.318, 0.555], [10.146, 0.519, 11.769], [6.499, 14.331, 3.75], [4.991, 4.67, 13.663], [10.608, 0.398, 8.14], [10.899, 9.973, 5.059], [7.362, 12.191, 6.93], [9.073, 3.786, 9.104], [8.459, 1.399, 0.652]]}}, "structure_relaxed_by_dft": {"cubic_cell_side_angstrom": 14.331, "positions_angstrom": {"Ge": [[2.475, 5.326, 2.315], [11.968, 8.957, 9.282], [10.869, 7.262, 1.23], [1.422, 12.202, 5.062], [10.023, 0.4, 5.75], [11.201, 12.723, 0.832], [2.828, 10.144, 5.325], [1.819, 10.114, 9.536], [5.647, 9.302, 8.474], [2.575, 1.839, 12.653], [8.902, 10.543, 3.786], [0.317, 0.291, 2.782], [7.571, 0.09, 5.615], [10.686, 0.719, 14.079], [6.78, 9.547, 0.882], [3.666, 6.028, 4.412], [13.86, 0.09, 11.113], [5.572, 3.377, 5.772], [0.319, 0.896, 6.947], [9.355, 12.87, 11.198], [4.952, 2.849, 0.927], [13.971, 8.581, 0.392], [3.107, 8.109, 10.699], [1.946, 0.34, 10.779], [2.028, 7.77, 5.204], [7.876, 1.326, 9.876], [9.839, 6.048, 8.914], [6.77, 10.704, 5.041], [8.915, 3.351, 2.066]], "Sb": [[13.795, 13.234, 13.482], [2.427, 1.532, 8.462], [13.255, 12.192, 9.806], [6.616, 7.775, 13.197], [9.589, 9.226, 7.656], [12.965, 2.822, 7.703], [11.667, 12.986, 4.423], [8.523, 9.148, 11.522], [13.674, 12.796, 6.607], [13.975, 9.392, 7.535], [10.554, 12.303, 8.836], [9.417, 4.552, 12.828], [11.322, 3.665, 3.431], [3.028, 12.202, 11.091], [10.505, 7.232, 12.501], [1.977, 11.767, 13.78], [0.589, 1.265, 0.213], [4.219, 13.821, 7.602], [1.658, 6.292, 12.233], [6.774, 12.122, 0.045], [0.395, 4.19, 9.779], [12.732, 2.559, 11.081], [3.013, 4.027, 11.164], [12.497, 2.799, 13.993], [12.104, 6.464, 10.246], [14.171, 5.367, 2.687], [13.913, 7.86, 4.077], [3.429, 13.992, 4.846], [7.137, 4.711, 11.018], [13.094, 6.626, 6.585], [3.369, 6.736, 0.25], [1.472, 1.836, 4.693], [12.12, 10.299, 11.694], [6.323, 6.231, 3.908], [9.414, 11.416, 13.452], [4.788, 0.678, 13.642], [6.438, 3.203, 3.185], [4.628, 11.237, 3.549], [5.824, 11.283, 11.666], [6.257, 1.463, 7.485]], "Se": [[8.66, 8.725, 2.212], [3.308, 13.557, 0.905], [9.191, 12.607, 2.647], [1.668, 8.772, 1.511], [4.386, 9.138, 12.638], [10.786, 6.19, 3.599], [3.366, 4.304, 6.07], [7.153, 13.26, 10.237], [10.033, 6.842, 6.652], [4.608, 7.125, 9.166], [12.275, 0.685, 2.813], [2.817, 2.97, 2.008], [7.066, 5.176, 6.13], [6.182, 2.313, 11.303], [4.95, 8.925, 2.299], [1.339, 7.226, 7.522], [7.983, 7.451, 9.456], [13.357, 6.235, 0.327], [0.516, 12.194, 2.818], [0.079, 9.297, 12.427], [12.098, 9.576, 1.336], [6.537, 8.632, 6.169], [9.967, 2.804, 5.541], [13.663, 4.053, 5.495], [3.517, 10.547, 7.664], [8.515, 5.401, 0.777], [10.068, 0.763, 11.695], [6.67, 0.382, 3.458], [5.06, 4.649, 13.739], [10.531, 0.478, 8.123], [10.739, 10.11, 5.273], [7.246, 12.277, 6.733], [8.996, 3.836, 9.273], [8.552, 1.68, 0.39]]}}, "structure_as_vasp_had_left_it": {"cubic_cell_side_angstrom": 14.334, "positions_angstrom": {"Ge": [[2.396, 5.358, 2.317], [12.045, 8.887, 9.254], [10.814, 7.264, 1.183], [1.479, 12.309, 5.085], [10.004, 0.417, 5.757], [11.319, 12.764, 0.747], [2.891, 10.229, 5.39], [1.876, 10.125, 9.554], [5.726, 9.222, 8.527], [2.517, 1.775, 12.703], [8.962, 10.449, 3.85], [0.255, 0.273, 2.805], [7.568, 0.044, 5.619], [10.697, 0.725, 14.003], [6.78, 9.587, 0.904], [3.608, 6.027, 4.4], [13.794, 0.135, 11.022], [5.52, 3.327, 5.742], [0.38, 1.124, 6.998], [9.39, 12.842, 11.165], [4.892, 2.791, 0.879], [13.909, 8.562, 0.336], [3.099, 8.083, 10.724], [1.898, 0.373, 10.75], [2.044, 7.849, 5.214], [7.895, 1.282, 9.865], [9.908, 5.963, 8.927], [6.853, 10.635, 5.13], [8.871, 3.299, 1.999]], "Sb": [[13.766, 13.214, 13.379], [2.504, 1.711, 8.546], [13.246, 12.18, 9.746], [6.561, 7.787, 13.235], [9.682, 9.145, 7.653], [12.973, 2.989, 7.825], [11.646, 12.976, 4.486], [8.492, 9.123, 11.548], [13.775, 13.018, 6.664], [14.085, 9.531, 7.59], [10.549, 12.282, 8.771], [9.443, 4.54, 12.811], [11.262, 3.629, 3.388], [3.052, 12.252, 11.049], [10.545, 7.212, 12.469], [1.947, 11.737, 13.716], [0.522, 1.216, 0.216], [4.117, 13.877, 7.473], [1.606, 6.288, 12.272], [6.833, 12.167, 0.083], [0.588, 4.093, 9.789], [12.77, 2.68, 11.09], [3.295, 4.082, 11.544], [12.483, 2.823, 14.01], [12.198, 6.381, 10.246], [14.099, 5.416, 2.756], [13.915, 7.956, 4.096], [3.386, 14.201, 4.725], [7.172, 4.674, 10.992], [13.076, 6.709, 6.617], [3.238, 6.905, 0.317], [1.36, 1.984, 4.631], [12.064, 10.262, 11.652], [6.259, 6.195, 3.853], [9.454, 11.415, 13.438], [4.736, 0.587, 13.638], [6.396, 3.155, 3.14], [4.746, 11.318, 3.662], [5.86, 11.319, 11.732], [6.226, 1.435, 7.471]], "Se": [[8.618, 8.67, 2.246], [3.297, 13.431, 0.91], [9.32, 12.502, 2.727], [1.621, 8.82, 1.473], [4.346, 9.163, 12.661], [10.713, 6.141, 3.544], [3.307, 4.278, 6.044], [7.169, 13.214, 10.241], [10.075, 6.732, 6.647], [4.65, 7.067, 9.256], [12.189, 0.586, 2.75], [2.739, 3.01, 1.918], [7.019, 5.134, 6.068], [6.245, 2.257, 11.348], [4.9, 9.059, 2.313], [1.365, 7.329, 7.536], [8.05, 7.379, 9.475], [13.319, 6.225, 0.335], [0.467, 12.177, 2.88], [0.031, 9.267, 12.378], [12.063, 9.566, 1.331], [6.535, 8.543, 6.199], [9.918, 2.813, 5.519], [13.54, 4.216, 5.56], [3.613, 10.539, 7.73], [8.386, 5.338, 0.719], [10.125, 0.748, 11.612], [6.747, 0.314, 3.421], [5.037, 4.632, 13.661], [10.537, 0.471, 8.123], [10.836, 10.002, 5.287], [7.315, 12.244, 6.796], [9.0, 3.766, 9.23], [8.534, 1.603, 0.338]]}}, "electronic_dielectric_constant": null, "notes_on_the_results": {"why_null": "Values of refractive_index that aren't known to be sound are left out. Values of youngs_modulus_gpa, bulk_modulus_gpa and shear_modulus_gpa that aren't known to be sound are left out."}, "run_times": ["melt and quench on a learned NEP in LAMMPS, and an anneal on PET-MAD-S 1.6, 6 runs (97 to 103 atoms): 1,210 to 2,367 s each on 4 vCPUs (AMD EPYC).", "r²SCAN+rVV10 relaxation in our DFT code, 6 runs (97 to 103 atoms): 95 to 261 s each on 8 vCPUs (AMD EPYC, Intel Xeon).", "r²SCAN optical spectrum and HSE06 levels in our DFT code, 6 runs (97 to 103 atoms): 105 to 283 s each on 16 vCPUs (AMD EPYC, Intel Xeon)."]}